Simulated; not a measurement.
{"formula": "CuMnCrS4", "space_group": "Imma", "property": "band gap", "method": {"name": "HSE06, without phonons or spin–orbit coupling", "program": "dft", "known_error": "In our tests HSE06 and r²SCAN disagreed on which magnets are half-metals, as on Co₂MnSi and Co₂FeSi, and we have no test of one spin's gap against measurement."}, "notes": ["HSE06 exaggerates a metal's splitting of the spins, and can make a half-metal of one that really has no such gap, or no moments.", "The calculation keeps the crystal's symmetry, so it could miss a gap that needs orbitals or charges to order, or atoms to pair.", "The remaining notes are on the crystal's structure and ground state.", "Without a U, r²SCAN can turn an insulating sulfide or selenide with moments into a metal, as r²SCAN did GaV₄S₈ in our tests, though most such metals had no gap in HSE06 either.", "r²SCAN can give a metal moments that are too large, or that the real one lacks, and can choose the wrong order."], "values": {"band_gap_eV": 0.0, "gap_of_one_spin_eV": 1.42}, "structure": {"cell": {"a": 6.982, "b": 6.958, "c": 9.808}, "sites": [["Cu", "4e", 0, 0.25, 0.6218], ["Mn", "4c", 0.25, 0.25, 0.25], ["Cr", "4a", 0, 0, 0], ["S", "8h", 0, 0.0161, 0.2442], ["S", "8i", 0.2339, 0.25, 0.0091]], "relaxed_in": "r²SCAN", "starting_structure": "a calculated one from the Alexandria database"}, "ground_state": {"method": "r²SCAN", "program": "dft", "energy_above_hull_meV_per_atom": 0, "band_gap_eV": 0.0, "magnetic_order": "ferromagnetic"}, "notes_on_the_results": {"notes": ["The valence and conduction bands overlap, by at least 0.51 eV.", "It is a half-metal in HSE06: the minority spin has a gap of 1.42 eV, with the Fermi level about 0.2 eV above the gap's lower edge.", "In r²SCAN it is a half-metal too."]}, "run_times": {"this_property": ["HSE06 single point with band energies, 2 runs (14 atoms, 4×4×4 k-mesh, bands at 2 k-points, spin-polarised): 3.7 to 4.3 min each on 16 vCPUs (AMD EPYC).", "PBEsol+U single point, 6 runs (14 atoms, 16 k-points, spin-polarised): 7 to 14 s each on 4 vCPUs (AMD EPYC), summing to 64 s.", "PBEsol+U search for the lowest filling of the orbitals (14 atoms, 16 k-points, spin-polarised, light settings): 79 s on 4 vCPUs (AMD EPYC).", "Together these used 2.3 vCPU-hours."]}}